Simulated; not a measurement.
{"formula": "Ba2Pd12Sn7", "space_group": "P-3", "property": "electric field gradients and quadrupole couplings", "method": {"name": "r²SCAN", "program": "our DFT code", "known_error": "In our tests on 74 crystals, 83 quadrupole couplings of various elements lay typically 10% from the measured ones, and within 25% four times in five, though small ones can be far off."}, "notes": ["The gradients are for atoms at rest. Vzz is the tensor's principal value of largest size. A coupling is the size of eQVzz/h, for the isotope's tabulated quadrupole moment Q (Stone, IAEA, INDC(NDS)-0833, 2021). A site's number counts its element's sites in the structure's order.", "Spin–orbit coupling is left out, which can move the gradients at and beside Sn. In our tests it moved some heavy elements' by next to nothing, and Bi's in Bi₂Se₃ by over half."], "caution": "Some of these results are doubtful; see the notes after them.", "structure": {"cell": {"a": 10.758, "c": 4.288}, "sites": [["Ba", "2d", "1/3", "2/3", 0.2586], ["Pd", "6g", 0.0582, 0.4356, 0.7434], ["Pd", "6g", 0.123, 0.2557, 0.2705], ["Sn", "1a", 0, 0, 0], ["Sn", "6g", 0.1048, 0.7093, 0.7633]], "relaxed_in": "r²SCAN", "starting_structure": "a calculated one from the Alexandria database"}, "values": {"sites": {"Ba": {"Vzz_1e21_V_per_m2": 0.1, "asymmetry": 0.0, "Vzz_axis": "along c", "isotope": "137Ba", "quadrupole_coupling_size_MHz": 0.546, "highest_NQR_line_MHz": 0.273}, "Pd1": {"Vzz_1e21_V_per_m2": -3.2, "asymmetry": 0.98, "isotope": "105Pd", "quadrupole_coupling_size_MHz": 51.0, "highest_NQR_line_MHz": 13.5}, "Pd2": {"Vzz_1e21_V_per_m2": -2.65, "asymmetry": 0.13, "isotope": "105Pd", "quadrupole_coupling_size_MHz": 42.3, "highest_NQR_line_MHz": 12.7}, "Sn1": {"Vzz_1e21_V_per_m2": 18.9, "asymmetry": 0.0}, "Sn2": {"Vzz_1e21_V_per_m2": 3.85, "asymmetry": 0.64}}}, "ground_state": {"method": "r²SCAN", "program": "our DFT code", "energy_above_hull_meV_per_atom": 51, "magnetic_order": "none"}, "notes_on_the_results": {"notes": ["The gradient at Pd1 and Pd2 is what is left of large parts that cancel. In our repeats of gradients over 0.3 × 10²¹ V/m² that passed our other checks, our DFT code's and VASP's sizes differed by over a quarter at 3 of 36 sites of Pd and 12 of 55 of Pt.", "At Pd1, Pd2, Sn1 and Sn2, a coarser mesh of k-points may change the gradient by up to a quarter, or by 0.04 × 10²¹ V/m² where it is small.", "Where the asymmetry is near 1, Vzz's sign and axis say little."]}, "run_times": {"this_property": ["Our DFT code, r²SCAN single point with electric field gradients, 2 runs (21 atoms): 14 s (300 k-points) and 60 s (468 k-points) on 16 vCPUs."]}}